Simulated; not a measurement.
{"formula": "K5AuP2", "space_group": "P6_3/mmc", "property": "self-trapping of a carrier as a small polaron", "of": {"carrier": "hole"}, "method": {"name": "r²SCAN+rVV10 supercell at one k-point, searched from several distortions in PBEsol, with the carrier's self-interaction avoided by taking its energy from an orbital of the distorted, neutral cell and its forces from a run with a twentieth of it, and corrected for the cell's size", "program": "VASP 6.6.1, with our DFT code for the permittivities, and pydefect 0.10.1 for the correction", "known_error": "In 34 cases in oxides and halides, of which only three were free holes, it agreed with measurement on whether a carrier traps itself."}, "notes": ["The values leave out spin–orbit coupling."], "caution": "Some of these results are doubtful; see the notes after them.", "values": {"trapping_energy_eV": null}, "structure": {"cell": {"a": 5.597, "c": 18.645}, "sites": [["K", "2c", "1/3", "2/3", 0.25], ["K", "4e", 0, 0, 0.1466], ["K", "4f", "1/3", "2/3", 0.049], ["Au", "2d", "1/3", "2/3", 0.75], ["P", "4f", "1/3", "2/3", 0.6221]], "relaxed_in": "r²SCAN+rVV10", "starting_structure": "a measured one from the Crystallography Open Database"}, "ground_state": {"method": "r²SCAN+rVV10", "program": "our DFT code", "energy_above_hull_meV_per_atom": 0, "magnetic_order": "none"}, "notes_on_the_results": {"notes": ["The supercell has 48 atoms, and its images lie 9.7 Å apart. In that cell, at one mean-value k-point, away from Γ, VASP relaxed four starting distortions with PBEsol, and then with r²SCAN+rVV10 the two lowest that stayed localised. In r²SCAN+rVV10, at that k-point, the undistorted cell's highest filled orbital is 53% on P, 23% on Au and 23% on K, counting only what lies within spheres about the atoms. The hole's level is the energy of the highest filled orbital of the distorted, neutral cell.", "The numbers below aren't settled, and the hole may not be trapped at all, since it is spread over many atoms, and bound only by the correction for the cell's size.", "The hole may trap itself, but gains only 0.10 eV over a free one at the valence-band top, which is within this method's error. Its level lies 0.33 eV above that edge, and the distortion costs 0.23 eV of that.", "16% of its orbital is on one P, with 15% on another P and 15% on one Au, up to 4.7 Å away. The first P's bond to Au, of 2.38 Å, shortens by 0.04 Å, and its 7 bonds to K, of 3.20 to 3.51 Å, lengthen by between 0.00 and 0.07 Å.", "These energies already include pydefect's correction for the cell's small size, mostly for the ions' polarisation beyond it. It lowers the hole's energy by 0.12 eV and deepens its level by 0.26 eV, but those parts depend on the supercell, and only the totals belong to the crystal. The correction uses a high-frequency permittivity of 4.4 to 7.0 by axis, and a static permittivity of 7.5 to 19.8 by axis.", "Other starting structures left the hole on and around one P (one with 1 Au and 7 K neighbours) but with another distortion, 0.01 eV higher (too little to tell which is truly lower). Starting from a distortion around K didn't leave the hole there in PBEsol. A lower state may have been missed, since the starting structures covered two of the three sites of K.", "Hopping barrier: not settled, since the carrier's equivalent sites lie too far apart for this cell.", "The remaining notes are on the crystal's structure and ground state.", "At its size, the gap in r²SCAN+rVV10 is typically 20 to 40% too narrow, by our tests, and can be under half the real one."]}, "run_times": {"this_property": ["Our DFT code, r²SCAN single point, 2 runs (16 atoms): 14 s (32 k-points) and 22 s (98 k-points) on 4 vCPUs (AMD EPYC).", "Our DFT code, r²SCAN single point with band energies (16 atoms, 72 k-points, bands at 47 k-points): 10 s on 16 vCPUs (AMD EPYC).", "Our DFT code, r²SCAN single point with band energies (16 atoms, 72 k-points, bands at 8 k-points): 22 s on 4 vCPUs (AMD EPYC).", "Our DFT code, r²SCAN DFPT Γ-point phonons, permittivity and Born charges with their ground state (16 atoms, 72 k-points, further k-points of its own for the field's response): 91 s on 16 vCPUs (AMD EPYC).", "Our DFT code, r²SCAN DFPT Γ-point phonons with their ground state (16 atoms, 243 k-points): 1.7 min on 16 vCPUs (AMD EPYC).", "pydefect, finite-size charge corrections, 6 runs: 3 s each on 4 vCPUs (AMD EPYC), summing to 18 s."]}}